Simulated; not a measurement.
{"formula": "CdBeS2", "space_group": "Pmc2_1", "property": "refractive index and optical absorption", "method": {"name": "r²SCAN by independent particles, moved to HSE06's gap, without excitons, local fields, phonons or spin–orbit coupling", "program": "dft", "known_error": "In our tests on 54 crystals with direct gaps over 1.2 eV, it missed the refractive index measured below the gap by 3% on average, while Abbe numbers were about a quarter too high, and absorption near the edge was often only half the measured."}, "notes": ["The onsets share the error of HSE06's gap. In our tests on 150 semiconductors to which it gave 1 to 4 eV, HSE06 missed the measured gap by 0.3 eV on average, and was up to about 1 eV too narrow in ionic ones.", "The remaining notes are on the crystal's structure and ground state.", "The gap in r²SCAN is typically 20 to 30% too narrow, by our tests."], "values": {"refractive_index_at_long_wavelengths": 2.29, "electronic_permittivity": 5.23, "refractive_index_at_589_nm": 2.38, "refractive_index_at_589_nm_by_polarisation": {"along a": 2.32, "along b": 2.42, "along c": 2.4}, "birefringence_at_long_wavelengths": 0.081, "birefringence_at_589_nm": 0.093, "abbe_number": 19, "onset_of_direct_absorption_at_1_per_μm_eV": 3.41, "onset_above_band_gap_eV": 0.16, "onset_of_direct_absorption_at_10_per_μm_eV": 4.36, "direct_absorption_at_589_nm_per_μm": 0, "efficiency_of_an_ideal_solar_cell_0.5_μm_thick_by_direct_absorption_percent": 1.7}, "structure": {"cell": {"a": 3.695, "b": 6.698, "c": 6.224}, "sites": [["Cd", "2a", 0, 0.1755, 0], ["Be", "2b", 0.5, 0.3453, 0.4942], ["S", "2a", 0, 0.193, 0.4058], ["S", "2b", 0.5, 0.3787, 0.8335]], "relaxed_in": "r²SCAN", "starting_structure": "a calculated one from the Alexandria database"}, "ground_state": {"method": "r²SCAN", "program": "dft", "energy_above_hull_meV_per_atom": 63, "magnetic_order": "none"}, "notes_on_the_results": {"notes": ["Every transition is moved up by 0.55 eV, which makes the least direct gap 3.25 eV, as in HSE06. That is also its band gap.", "The transition across r²SCAN's least direct gap, at Γ, is allowed: its Kane energy 2|p|²/m is 2.41 eV, as a mean over polarisations (7.2 along a, 0.00 along b and 0.00 along c).", "Some polarisation reaches 1 per μm at 3.27 eV, and at 3.75 eV all of them do, a spread of 0.48 eV. By axis, it is first reached at 3.27 eV along a, 3.69 eV along b and 3.75 eV along c.", "Up to 10 eV, the mean ε₂, smoothed, has a peak of 11 at 7.7 eV."]}, "run_times": {"this_property": ["HSE06 single point with band energies (8 atoms, 72 k-points, bands at 1 k-point): 22 s on 16 vCPUs (AMD EPYC).", "r²SCAN single point with independent-particle optics, 2 runs (8 atoms, 108 k-points): 13 s (1 k-point for the optics, 15 empty bands) and 1.8 min (31 empty bands) on 4 vCPUs (AMD EPYC).", "Together these used 14 vCPU-minutes."]}}